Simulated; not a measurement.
{"formula": "Ca2ScSbO6", "space_group": "P2_1/c", "property": "point defect", "of": {"defect": "La on Ca's site"}, "method": {"name": "HSE06 supercell at one k-point, with the atoms held where r²SCAN left them after a search in PBEsol, and corrected for its size", "program": "VASP 6.6.1, with our DFT code for the band gap and the permittivities, and pydefect 0.10.1 for the correction", "known_error": "Twenty donors' levels were 0.13 eV from measured ones on average, but the eight deeper than 0.1 eV were 0.3 off and the worst 1.2."}, "notes": ["Charges from +1 to −1 were calculated, in a supercell of 80 atoms whose images lie 11.0 Å apart. There, at one mean-value k-point, away from Γ, VASP relaxed eleven defect structures with PBEsol, and then, with r²SCAN, the best at each charge that the defect held. A relaxation stops, often at its first step in the second functional, once it is predicted to gain under 4 meV more in the first or 8 meV in the second, and that gain is counted. One that runs out of steps may have up to 50 meV left. The size correction (after Kumagai and Oba) uses a static permittivity of 16 to 21 by axis.", "Where La has a partly filled d or f shell, its levels are less sure, since its structures and spins come from semilocal functionals, and a hybrid too can misplace such a shell.", "This La has its usual valence at a charge of +1, so at −1 the last electrons may be trapped on the host's atoms beside it. Only the nearest neighbours are listed, so longer bonds may be left out.", "The remaining notes are on the crystal's structure and ground state.", "The gap in r²SCAN is typically 20 to 30% too narrow, by our tests."], "caution": "Some of these results are doubtful; see the notes after them.", "values": {"host_band_gap_eV": 5.78, "stable_charges": null, "transition_levels": [{"charges": "+1/-1", "above_valence_band_eV": null, "below_conduction_band_eV": null}]}, "structure": {"cell": {"a": 5.49, "b": 5.643, "c": 9.582, "beta": 124.96}, "sites": [["Ca", "4e", 0.2624, 0.05, 0.7497], ["Sc", "2a", 0, 0, 0], ["Sb", "2d", 0.5, 0, 0.5], ["O", "4e", 0.1615, 0.0329, 0.2574], ["O", "4e", 0.2583, 0.6974, 0.049], ["O", "4e", 0.3582, 0.211, 0.0519]], "relaxed_in": "r²SCAN", "starting_structure": "a calculated one from the Materials Project"}, "ground_state": {"method": "r²SCAN", "program": "our DFT code", "energy_above_hull_meV_per_atom": 0, "magnetic_order": "none"}, "notes_on_the_results": {"notes": ["VASP then ran HSE06 on four of the defect's structures and on the perfect cell, with the atoms held. Those are the states that were stable in r²SCAN or might become so, with any other spin that lay lowest in PBEsol but that neither of the two could hold, and the hybrid hasn't tested any other charge. The valence-band top is the perfect cell's highest level, moved by r²SCAN's step from its k-point to the true top, and the gap of 5.8 eV is HSE06's by our DFT code. These values leave out spin–orbit coupling, which hardly changes the ground state's gap.", "As the Fermi level rises through the gap, the defect's charge seems to go from +1 to −1. (+1/−1) isn't settled: at a charge of 0, the study in r²SCAN, with self-interaction taken out, traps its electron, and the hybrid binds it less than that study does, and by under 0.6 eV if at all, on a structure from that study. Whatever that state's energy, the charges +1 and −1 cross 5.00 eV above the valence-band top and 0.78 eV below the conduction-band bottom, so the donor level is at least that deep. The charge of −1 may not be stable at all, since the state at a charge of 0 may lie lower.", "Counting from the valence-band top, the study from r²SCAN's energies, in the same gap, has (+1/0) at 4.92 eV; (0/−1) at 4.97 eV. That study's energy at a charge of 0 isn't plain r²SCAN's, whose self-interaction tends to spread a carrier. The trapped electron's energy is taken from its orbital, as calculated in the same structure without that carrier. Not all of that study's levels are settled.", "At a charge of +1, it has 8 O at 2.38 to 2.75 Å, where Ca had 8 O at 2.34 to 2.78 Å. At a charge of −1, it has 8 O at 2.37 to 2.84 Å, where Ca had 8 O at 2.34 to 2.78 Å.", "With self-interaction taken out, the study in r²SCAN traps an electron 0.86 eV from the conduction-band bottom, at a charge of 0. Methods can differ by half an eV or more on such a carrier, even on one structure.", "These further numbers aren't settled. A state at a charge of 0 isn't counted, since a carrier is bound less than in r²SCAN with its self-interaction taken out. If it is counted, then by HSE06's own states, at +1, 0 and −1, the metastable (+1/0) lies 0.41 eV below the conduction-band bottom.", "HSE06 often makes so wide a gap too narrow, by a few tenths of an eV or, in the widest, by over 2 eV, so levels may lie further from one edge or both than is given, and one just inside the true gap may be missed."]}, "run_times": {"this_property": ["Our DFT code, r²SCAN single point (20 atoms, 36 k-points): 13 s on 4 vCPUs (AMD EPYC).", "Our DFT code, HSE06 single point with band energies (20 atoms, 24 k-points, bands at 1 k-point): 56 s on 16 vCPUs (AMD EPYC).", "Our DFT code, r²SCAN single point with band energies (20 atoms, 72 k-points, bands at 4 k-points): 20 s on 4 vCPUs (AMD EPYC).", "Our DFT code, r²SCAN DFPT Γ-point phonons, permittivity and Born charges with their ground state (20 atoms, 36 k-points, further k-points of its own for the field's response): 42 s on 16 vCPUs (AMD EPYC).", "pydefect, finite-size charge corrections, 18 runs: 2 to 3 s each on 4 vCPUs, summing to 40 s.", "Its runs, timed or not, include those on the perfect crystal, and the semilocal search for the defect's structures."]}}